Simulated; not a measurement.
{"formula": "Pt2Zn", "space_group": "C2/m", "property": "plasma frequency and Fermi velocity", "method": {"name": "r²SCAN", "program": "The DFT code and BoltzTraP2 26.3.1", "known_error": "In our tests on 28 metals, its plasma frequencies missed the measured ones by 13% in the median and were mostly too high, most of all in the magnets Fe and FeSn, at 1.7 and 2.6 times the measured."}, "notes": ["BoltzTraP2 interpolated the bands from 1822 irreducible k-points. The sums over the Fermi surface are at 300 K, without spin–orbit coupling. The plasma frequency is Drude's, unscreened. All electrons are taken to have one mean free path λ, which isn't calculated. Correlations that make electrons heavier are left out."], "caution": "The crystal's structure or ground state is in some doubt; see the notes after the results.", "structure": {"cell": {"a": 8.483, "b": 3.917, "c": 5.47, "beta": 104.7}, "sites": [["Pt", "2a", 0, 0, 0], ["Pt", "2c", 0, 0, 0.5], ["Pt", "4i", 0.3283, 0, 0.1773], ["Zn", "4i", 0.3397, 0, 0.6764]], "relaxed_in": "r²SCAN", "starting_structure": "a calculated one from the Alexandria database"}, "values": {"plasma_frequency_eV": 4.55, "rms_fermi_velocity_1e5_m_per_s": 4.78, "resistivity_times_mean_free_path_1e-16_ohm_m2": 12.5, "lowest_plasma_frequency_eV": 4.19, "highest_plasma_frequency_eV": 4.74, "resistivity_times_mean_free_path_along_best_axis_1e-16_ohm_m2": 11.6, "resistivity_times_mean_free_path_along_worst_axis_1e-16_ohm_m2": 14.6}, "ground_state": {"method": "r²SCAN", "program": "dft", "energy_above_hull_meV_per_atom": 17, "magnetic_order": "none"}, "notes_on_the_results": {"notes": ["The plasma frequency is 4.74 eV along b, 4.70 at 18° from [101] and 4.19 at 7° from [10−1], with a root mean square of 4.55. On their own k-mesh, these sums have 0.51 states per eV and atom at the Fermi level.", "The resistivity times λ is 11.6 × 10⁻¹⁶ Ω m² at 21° from [101], 11.8 along b and 14.6 at 4° from [10−1], with a harmonic mean of 12.5.", "The remaining notes are on the crystal's structure and ground state.", "Another structure of this formula, one built by analogy with a form of Pd₂Zn, in space group Pnma, lies 12 meV per atom below the crystal."]}, "run_times": {"this_property": ["r²SCAN single point with band energies (6 atoms, 480 k-points, bands at 262 k-points): 38 s on 4 vCPUs (Intel Xeon).", "r²SCAN single point with band energies, 4 runs (6 atoms, 480 k-points): from 6 s (bands at 614 k-points) to 29 s (bands at 1,822 k-points) on 16 vCPUs, summing to 72 s.", "BoltzTraP2, band interpolation and Boltzmann transport, 3 runs (6 atoms, 5 bands): from 7 s (262 irreducible k-points) to 17 s (1,822 irreducible k-points) on 4 vCPUs (AMD EPYC), summing to 31 s.", "Together these used 24 vCPU-minutes."]}}